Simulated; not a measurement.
{"property": "capture of carriers at a defect's level", "host": "α-quartz SiO₂", "formula": "SiO2", "space_group": "P3_221", "defect": "N on a site of O next to N on a site of O", "symbol": "N_O–N_O", "level": "(0/-1)", "method": "Every value is calculated by DFT, and not measured, in our plane-wave PAW DFT code. Each is under its method's name: the screened hybrid HSE06; DD-r²SCAN, which is r²SCAN with a share of 1/ε∞ = 0.417 of unscreened exact exchange; the middle-range hybrid HISS; or plain r²SCAN, whose gap is too narrow. The cell has 144 sites, on r²SCAN's lattice, with one mean-value k-point and smooth cutoffs centred on 510 eV (HSE06 and HISS) and 540 eV (DD-r²SCAN and r²SCAN). Each charge's start came from a search of many sites, shapes and spins in r²SCAN and HSE06, on an earlier build. HSE06 relaxed those starts. To find two states that a downhill path joins, one charge's structure is then given the other charge and relaxed. Each method relaxed both states at those spins, and followed each along the line through the minima, with closed shells kept unpolarised. Lower electronic states were searched for at both minima's structures, and not at the other points. The points take a looser SCF tolerance than the default, which moved a test's energy by under 0.2 meV. Where the carrier leaves its orbital on the defect, the difference of the two curves is extended as a straight line. Levels have Kumagai and Oba's correction (Phys. Rev. B 89, 195205), and count from that method's own band edges. The ions beyond the cell are added, as a second vibration that a point charge displaces, to the relaxation energies, Huang–Rhys factors, light, barriers and cross-sections. Cross-sections follow Alkauskas, Yan and Van de Walle (Phys. Rev. B 90, 075202), on each method's anharmonic curves. All take HSE06's electron–phonon coupling with the bands within 26 meV of the edge, uncorrected for the cell's charge, and a point charge's Sommerfeld factor at HSE06's harmonic mean mass. That analysis is by our own code. There is no spin–orbit coupling, dispersion term, vibrational entropy or narrowing of the gap by vibrations.", "lab_check": {"result": "This kind missed most of the marks that were set before it was compared with measurements. Only its levels passed. The figures are HSE06's, mostly for Si, Ge and GaN, and no gate oxide or silicon nitride was checked.", "levels": "Passed in HSE06 and DD-r²SCAN, and missed in the other two. 55 of 57 were found, and missed by 0.13 eV on average (10% of the gap), and by up to 0.67. DD-r²SCAN's missed by 0.13, HISS's by 0.18 and r²SCAN's by 0.28. Differences within a host missed by 0.14 eV, which is 90% of their mean size, though those over 0.2 eV had the right sign in 93% of pairs. The only three in oxides (Ga₂O₃ and ZnO) were all about 0.4 eV too shallow (34 to 71% of their depth). HSE06's gaps of GaN and AlN are 8% too narrow, and the other hybrids' 5 to 16% too wide. Oxides' gaps may be further off.", "relaxation_energies": "Missed. 20 were too large by 0.17 eV on average (53% of the measured mean), as an offset and not a factor, and the other hybrids' were larger still. In GaN about 0.07 eV of that comes from how the measured ones are defined. Changes within a host were good to 28%, and those over 0.1 eV had the right sign in 96% of pairs. Ten phonon energies were 37% too low, largely as they leave out the ions beyond the cell.", "light": "Missed. All 16 energies were too low, by 0.45 eV on average (17%; DD-r²SCAN's missed by 12% and HISS's by 11%) and by up to 1.3 in ZnO, though changes over 0.2 eV within a host all had the right sign. Ten widths in GaN were within 11% on average, but their order was unreliable.", "cross_sections": "Missed badly. 30 of 44 got a value. The 16 that release under three times their relaxation energy were off by a median factor of 10, and by up to 10⁵. The other 14 were off by a median factor of about 6,000, and by up to 10¹⁰ or more, nearly all too low, as were all 7 at attractive centres.", "barriers": "Missed. The cross-sections' own had a value for only 11, which missed by 0.02 eV on average, or as much as their size. Of the 16 classical barriers on the curves, 8 were under 0.1 eV, and the rest were 0.12 to 2.3 eV. So a high barrier or a small cross-section here doesn't show that the real capture is slow."}, "known_error": "A random sample, of 69 levels of 25 defects, was repeated in HSE06 in a cell about twice as large, at one k-point. In gaps over 2 eV the levels moved by 0.3% of the gap on average, the relaxation energies by 1.5% of their mean and the barriers by 5% of theirs. In narrower gaps those were 1.3%, 7% and 27%, the last mostly in a few cases. Cross-sections typically moved under twofold, but at worst by over 10⁵ (in Ge). By the later, fuller set of those repeats, about one in nine distances between the minima, and one in seven Huang–Rhys factors, moved by 10% or more. Searching 26 crossings in all coordinates changed their barriers by about 20% of their mean, and lowered 5 by over 0.1 eV. In a small cell, VASP's HSE06 repeated 172 sums of the two relaxation energies to 0.3% of their mean in the wider gaps, and to 0.5% in the narrower. In one more it ended in another electronic state, and was 55% higher. A barrier that rests on an extended curve is rough. Searching 61 defects again, with three times the random moves, found a lower state at 7 of their 183 stable charges (4%).", "definitions": "Q is the mass-weighted distance along the straight line from the higher charge's minimum (x = 0) to the lower's (x = 1). A charge's relaxation energy is its energy at the other's structure above its own minimum. Its phonon energy is from the cell's curvature along Q about that minimum, and its Huang–Rhys factor counts the phonons in its relaxation. A barrier on the curves is the least classical energy at which the two states meet, with the carrier at its band's edge. Tunnelling or a crossing off the line can make a real activation energy far lower, and a repulsive centre's field adds to it. Marcus's is (released − λ)²/4λ, for the mean relaxation energy λ, where the two are within twofold. A capture is inverted if it releases more than the final charge's relaxation energy. Light's energies are vertical ones, between the level and that band's edge. They're given where they lie in the gap and both charges keep the carrier on the defect, and don't show that it glows. A width is at half height, for a Gaussian. It takes one vibration along the line for all those in the cell, and so is narrower than they would give wherever soft and stiff ones both take part. A cross-section is for direct capture by many phonons alone, into one final structure, and is the coefficient over √(3kT/m), with the density-of-states mass. It leaves out capture through excited or hydrogen-like states, other vibrations, Auger capture and light, so a real one can be far larger. The carrier is taken to be in its band, though many oxides trap holes by themselves. A host's atom between the sites, with an empty site beside it, has sometimes just swung aside by about 1 Å, with its bonds whole. A small v is a vacancy.", "notes_with_values_in_HSE06_unless_they_name_another_method": ["Some of these results are doubtful; see the notes after them."], "band_gap_eV": {"HSE06": 7.82, "DD-r²SCAN": 10.58, "HISS": 8.97, "r²SCAN": 6.61}, "level_above_valence_band_eV": {"HSE06": 5.4, "DD-r²SCAN": 6.38, "HISS": 5.61, "r²SCAN": 4.2}, "distance_between_the_minima_u½Å": {"HSE06": 8.59, "DD-r²SCAN": 19.53, "HISS": 19.17, "r²SCAN": 8.66}, "longest_move_of_an_atom_Å": {"HSE06": 0.54, "DD-r²SCAN": 1.46, "HISS": 1.46, "r²SCAN": 0.59}, "part_of_each_relaxation_energy_from_ions_beyond_the_cell_eV": 0.33, "states": [{"charge": 0, "net_spin_μB": 0, "structure_in_HSE06": "One O lies between the sites, with 2 Si at 1.60 to 1.61 Å. One O lies between the sites, with 2 Si at 1.60 Å. One O lies between the sites, with 2 Si at 1.61 Å. One O lies between the sites, with 2 Si at 1.61 to 1.62 Å. One N lies between the sites, with 1 N at 1.48 Å and 2 Si at 1.73 Å. One N lies 0.68 Å from a 2-fold site of O, with 1 N at 1.48 Å and 2 Si at 1.74 Å. One O lies between the sites, with 2 Si at 1.60 to 1.61 Å. One O lies between the sites, with 2 Si at 1.60 to 1.61 Å. One O lies between the sites, with 2 Si at 1.61 Å. A 2-fold site of O is empty, 1.59 Å from the O and 1.13 Å from the O. A 2-fold site of O is empty. A 2-fold site of O is empty, 3.41 Å from the O, 5.89 Å from the O and 4.03 Å from the O. A 2-fold site of O is empty, 1.16 Å from the O, 3.44 Å from the O and 6.50 Å from the O. A 2-fold site of O is empty, 1.10 Å from the O. A 2-fold site of O is empty, 5.89 Å from the O and 1.73 Å from the O. A 2-fold site of O is empty. A 2-fold site of O is empty.", "relaxation_energy_eV": {"HSE06": 3.47, "DD-r²SCAN": 4.69, "HISS": 4.62, "r²SCAN": 3.01}, "phonon_energy_meV": {"HSE06": 39, "DD-r²SCAN": 39, "HISS": 40, "r²SCAN": 38}, "Huang_Rhys_factor": {"HSE06": 83.0, "DD-r²SCAN": 110.0, "HISS": 110.0, "r²SCAN": 73.0}}, {"charge": -1, "net_spin_μB": 1, "structure_in_HSE06": "One O lies between the sites, with 2 Si at 1.60 to 1.63 Å. One O lies between the sites, with 2 Si at 1.59 to 1.61 Å. One O lies between the sites, with 2 Si at 1.59 to 1.62 Å. One N lies between the sites, with 2 Si at 1.65 Å. One N lies on a 2-fold site of O, with 2 Si at 1.65 Å. One O lies between the sites, with 2 Si at 1.60 to 1.61 Å. One O lies between the sites, with 2 Si at 1.60 Å. One O lies between the sites, with 2 Si at 1.60 Å. A 2-fold site of O is empty, 1.59 Å from the O, 1.10 Å from the O and 6.53 Å from the O. A 2-fold site of O is empty, 4.04 Å from the O and 1.66 Å from the O. A 2-fold site of O is empty, 3.44 Å from the O, 5.86 Å from the O and 1.67 Å from the O. A 2-fold site of O is empty, 1.18 Å from the O, 3.42 Å from the O and 4.09 Å from the O. A 2-fold site of O is empty, 5.91 Å from the O and 1.02 Å from the O. A 2-fold site of O is empty. A 2-fold site of O is empty.", "relaxation_is_a_rough_one_from_an_extended_curve_in": "HSE06, DD-r²SCAN, HISS and r²SCAN", "relaxation_energy_eV": {"HSE06": 3.72, "DD-r²SCAN": 4.9, "HISS": 4.76, "r²SCAN": 3.69}, "phonon_energy_meV": {"HSE06": 15, "DD-r²SCAN": 19, "HISS": 20, "r²SCAN": 14}, "Huang_Rhys_factor": {"HSE06": 230.0, "DD-r²SCAN": 240.0, "HISS": 230.0, "r²SCAN": 230.0}}], "electron_capture": {"reaction": "N_O–N_O(0) + e⁻ → N_O–N_O(-1)", "centre": "neutral", "energy_released_eV": {"HSE06": 2.42, "DD-r²SCAN": 4.2, "HISS": 3.36, "r²SCAN": 2.41}, "barrier_rests_on_an_extended_curve_in": "HSE06, DD-r²SCAN, HISS and r²SCAN", "barrier_on_the_curves_eV": {"DD-r²SCAN": 0.06}, "Marcus's_barrier_eV": {"HSE06": 0.1, "DD-r²SCAN": 0.02, "HISS": 0.09, "r²SCAN": 0.07}, "absorbed_light_that_frees_the_carrier_eV": {"HSE06": 5.9, "DD-r²SCAN": 8.89, "HISS": 7.98, "r²SCAN": 5.42}, "direct_multiphonon_cross_section_at_300_K_cm²": {"HSE06": 4.4e-18, "r²SCAN": 6.1e-18}, "in_HSE06": {"coupling_eV_per_u½Å": 0.0048, "coupling_taken_at": "N_O–N_O(-1)", "Sommerfeld_factor_at_300_K": 1.0, "coefficient_at_300_K_cm³_per_s": 7.4e-11, "cross_section_cm²": {"150 K": 3.5e-19, "450 K": 1.6e-17}, "its_activation_energy_near_300_K_eV": 0.09}}, "hole_capture": {"reaction": "N_O–N_O(-1) + h⁺ → N_O–N_O(0)", "centre": "attractive", "energy_released_eV": {"HSE06": 5.4, "DD-r²SCAN": 6.38, "HISS": 5.61, "r²SCAN": 4.2}, "barrier_on_the_curves_eV": {"HSE06": "not found, as the level stops moving", "DD-r²SCAN": "not found, as the level stops moving", "HISS": "not found, as the level stops moving", "r²SCAN": "not found, as the level stops moving"}, "Marcus's_barrier_eV": {"HSE06": 0.23, "DD-r²SCAN": 0.13, "HISS": 0.05, "r²SCAN": 0.05}, "emitted_light_eV": {"HSE06": 1.93, "DD-r²SCAN": 1.69, "HISS": 0.99, "r²SCAN": 1.19}, "its_width_at_0_K_eV": {"HSE06": 0.57, "r²SCAN": 0.53}, "no_cross_section": "The curves give none."}, "agreement_between_methods": {"the_level_lies": {"in the gap's upper half": "HSE06, DD-r²SCAN, HISS and r²SCAN"}, "the_electron's_capture_is": {"not inverted": "HSE06, DD-r²SCAN, HISS and r²SCAN"}, "the_hole's_capture_is": {"inverted": "HSE06, DD-r²SCAN, HISS and r²SCAN"}, "range_of_λ_among_the_hybrids_as_percent_of_its_mean": 27}, "atoms_in_HSE06": {"orbital_that_takes_the_carrier": "By Löwdin's projections at x = 0.4 and one k-point, which can make like atoms differ, it has 39% on N2 (mostly p) and 39% on N1 (mostly p), and 1% on the half of the atoms that is furthest from the defect.", "bonds_and_near_distances_that_change_most_Å_from_0_to_-1": ["N1–N2 1.476 → 2.421", "Si7–N2 1.740 → 1.646", "Si8–N2 1.740 → 1.648", "Si5–N1 1.734 → 1.647", "Si6–N1 1.733 → 1.649", "O9–Si9 1.627 → 1.603"], "columns": "atom | place at x = 0, in Å from the defect's middle | move to x = 1, in Å | moments at x = 0 and 1, in μB | Bader charges likewise", "about_those_places": "The cell is periodic, and some of these atoms lie nearer to each other, or to the defect's middle, by their images in the next cell than by these places."}, "curves_in_HSE06": {"columns": "x | Q in u½Å | the cell's energy in eV above its own minimum, of N_O–N_O(0) | of N_O–N_O(-1). Brackets mark a point that the curve leaves out, as one charge's electrons are changing their state there or before it, and a dash one that wasn't obtained.", "points": ["-0.34 | -2.96 | 2.661 | (5.613)", "-0.27 | -2.34 | 1.447 | (4.408)", "-0.19 | -1.66 | 0.625 | (3.595)", "-0.14 | -1.18 | 0.288 | (3.263)", "0.00 | 0.00 | 0.000 | (2.983)", "0.20 | 1.72 | 0.349 | 1.950", "0.40 | 3.43 | 1.043 | 0.957", "0.60 | 5.15 | 1.797 | 0.369", "0.80 | 6.87 | 2.503 | 0.082", "1.00 | 8.59 | 3.141 | 0.000", "1.26 | 10.78 | 3.895 | 0.118", "1.58 | 13.55 | 4.883 | 0.611", "1.86 | 16.00 | 5.968 | 1.439", "2.13 | 18.30 | (7.324) | 2.641"]}, "host_crystal": {"primitive_cell_Å": ["4.9192 0.0000 0.0000", "-2.4596 4.2602 0.0000", "0.0000 0.0000 5.4160"], "supercell_matrix": [[-2, 1, 0], [-2, -3, 0], [2, 1, 2]], "nearest_image_Å": 13, "means_over_directions_in_r²SCAN": {"optical_permittivity": 2.4, "static_permittivity": 4.5, "mean_longitudinal_optical_phonon_meV": 124}, "masses_of_one_band_and_valley_in_HSE06": {"electron": {"density_of_states": 0.49, "harmonic_mean": 0.49}, "hole": {"density_of_states": 4.2, "harmonic_mean": 3.0}}}, "notes_on_the_results": {"notes_with_values_in_HSE06_unless_they_name_another_method": ["In N_O–N_O(0), N has left its site.", "At the other charge's structure N_O–N_O(0) has a lower electronic state than the one whose values are given: by 0.36 eV in HSE06 (net spin 0 μB), 2.53 eV in DD-r²SCAN (net spin 2 μB), 2.13 eV in HISS (net spin 2 μB) and 0.33 eV in r²SCAN (net spin 0 μB).", "This N_O–N_O(-1) lies 0.80 eV above the lowest that was found at that charge, and so is metastable. The level between the two charges' lowest states is at 4.60 eV from the valence band's edge.", "In N_O–N_O(-1), N has left its site.", "In HSE06, DD-r²SCAN, HISS and r²SCAN the level stops moving along the line before it reaches the valence band. An excited state, which an extended curve may follow, or other motions could still take it there, so this doesn't show that holes are captured slowly.", "In DD-r²SCAN and HISS an atom ended over 0.25 Å from its start, so the values are for another structure than HSE06's.", "In DD-r²SCAN and HISS an atom moves by over 0.6 Å, so one straight vibration describes the change only roughly.", "A level that involves a strongly relaxed state can depend on the cell. "]}, "run_times": ["HSE06 relaxation and search for lower electronic states in our DFT code, 4 runs (144 atoms): 16 to 30 s each on one H100.", "HSE06 in our DFT code: both charges' relaxations, the points of both curves, and the searches for lower electronic states (144 atoms): 147 s on one H100.", "HSE06 relaxation of the perfect supercell, and band edges in the primitive cell, in our DFT code (144 atoms): 15 s on one H200.", "HSE06 electron–phonon couplings with the band edges in our DFT code (144 atoms): 79 s on one H100.", "DD-r²SCAN in our DFT code: both charges' relaxations, the points of both curves, and the searches for lower electronic states (144 atoms): 362 s on one H100.", "DD-r²SCAN relaxation of the perfect supercell, and band edges in the primitive cell, in our DFT code (144 atoms): 14 s on one H200.", "HISS in our DFT code: both charges' relaxations, the points of both curves, and the searches for lower electronic states (144 atoms): 273 s on one H100.", "HISS relaxation of the perfect supercell, and band edges in the primitive cell, in our DFT code (144 atoms): 24 s on one H200.", "r²SCAN in our DFT code: both charges' relaxations, the points of both curves, and the searches for lower electronic states (144 atoms): 901 s on 32 vCPUs (AMD EPYC 9755).", "r²SCAN relaxation of the perfect supercell, and band edges in the primitive cell, in our DFT code (144 atoms): 10 s on 32 vCPUs (AMD EPYC)."]}